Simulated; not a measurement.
{"formula": "NiPd2Sn4", "space_group": "C2/m", "property": "electric field gradients and quadrupole couplings", "method": {"name": "r²SCAN", "program": "our DFT code", "known_error": "In our tests on 74 crystals, 83 quadrupole couplings of various elements lay typically 10% from the measured ones, and within 25% four times in five, though small ones can be far off."}, "notes": ["The gradients are for atoms at rest. Vzz is the tensor's principal value of largest size. A coupling is the size of eQVzz/h, for the isotope's tabulated quadrupole moment Q (Stone, IAEA, INDC(NDS)-0833, 2021). A site's number counts its element's sites in the structure's order.", "Spin–orbit coupling is left out, which can move the gradients at and beside Sn. In our tests it moved some heavy elements' by next to nothing, and Bi's in Bi₂Se₃ by over half.", "The gradient at Pd is what is left of large parts that cancel. In our repeats of gradients over 0.3 × 10²¹ V/m² that passed our other checks, our DFT code's and VASP's sizes differed by over a quarter at 3 of 36 sites of Pd and 12 of 55 of Pt.", "The gradient at Ni is less sure than the known error says. In our repeats of gradients over 0.3 × 10²¹ V/m² that passed our other checks, our DFT code's and VASP's sizes differed by over a quarter at 17 of 48 sites of Ni and 12 of 44 of Ir, against 4% of all others."], "caution": "Some of these results are doubtful; see the notes after them.", "structure": {"cell": {"a": 13.024, "b": 3.754, "c": 6.587, "beta": 118.55}, "sites": [["Ni", "2a", 0, 0, 0], ["Pd", "4i", 0.2503, 0, 0.2834], ["Sn", "4i", 0.0963, 0, 0.4458], ["Sn", "4i", 0.3741, 0, 0.0472]], "relaxed_in": "r²SCAN", "starting_structure": "a calculated one from the Alexandria database"}, "values": {"sites": {"Ni": {"Vzz_1e21_V_per_m2": -2.72, "asymmetry": 0.53, "Vzz_axis": "at 38° to its shortest bond (to Sn)", "isotope": "61Ni", "quadrupole_coupling_size_MHz": 10.7, "highest_NQR_line_MHz": 5.57}, "Pd": {"Vzz_1e21_V_per_m2": -5.67, "asymmetry": 0.53, "isotope": "105Pd", "quadrupole_coupling_size_MHz": 90.5, "highest_NQR_line_MHz": 25.9}, "Sn1": {"Vzz_1e21_V_per_m2": 15.1, "asymmetry": 0.11}, "Sn2": {"Vzz_1e21_V_per_m2": 11.1, "asymmetry": 0.28}}}, "ground_state": {"method": "r²SCAN", "program": "our DFT code", "energy_above_hull_meV_per_atom": 55, "magnetic_order": "none"}, "notes_on_the_results": {"notes": ["By Löwdin's projections, Ni's d orbitals hold 8.95 electrons, and dxy + dx²−y² − (dxz + dyz)/2 − dz² is −0.02, with z along the axis of Vzz. These counts move charge from anions to cations, so they compare only between sites with like neighbours, and to about 0.03 electron. A positive imbalance makes Vzz more positive, but uneven p orbitals, which aren't counted, often outweigh it.", "At Pd, Sn1 and Sn2, a coarser mesh of k-points may change the gradient by up to a quarter, or by 0.04 × 10²¹ V/m² where it is small.", "The remaining notes are on the crystal's structure and ground state.", "The crystal's relaxation began in space group P-1 with 7 atoms in the primitive cell, and ended within 0.03 Å of the higher symmetry of space group C2/m.", "Another structure of this formula, one from Alexandria in space group R-3m, lies 21 meV per atom below the crystal."]}, "run_times": {"this_property": ["Our DFT code, r²SCAN single point with electric field gradients, 2 runs (7 atoms): 18 s (1,260 k-points) and 96 s (3,024 k-points) on 16 vCPUs.", "Our DFT code, r²SCAN single point (7 atoms, 616 k-points): 13 s on 16 vCPUs (AMD EPYC).", "Together these used 34 vCPU-minutes."]}}